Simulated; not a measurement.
{"formula": "Sr2YCu2MnO7", "space_group": "Ima2", "property": "dielectric response", "method": {"name": "r²SCAN+U (U = 1.7 eV on Mn) finite displacements for the vibrations and the Born charges, by forces and Berry phases, and PBEsol+U (U = 7 eV on Cu and 3.9 eV on Mn) perturbation theory for the electronic permittivity, at 0 K, in its magnetic order and averaged over that order's domains", "program": "dft", "known_error": "In our tests on magnetic insulators, nearly all with a U, PBEsol's electronic permittivity on its own structures was typically 17% above the measured one (17 crystals, whose mean errors ran from 5 to 40%), and in CrN, where it stood in as it does here, both permittivities were about 35% above those of one measured film."}, "notes": ["The indices and the reflectance, at normal incidence, hold well below the gap and above the vibrations, and the polarisability is by Clausius and Mossotti's relation. A single permittivity is a mean over directions, and the single index and the reflectance follow from the mean electronic permittivity. The principal indices are listed lowest first, and the birefringence is their spread.", "Tensors have x along a and y in the plane of a and b, and a Born tensor is that of the atom at its site's listed position, with a row for each direction of the field. An element's sites are numbered in the structure's order.", "The listed frequencies are harmonic, at Γ and transverse, with each degenerate set given once. Stability away from Γ wasn't calculated.", "The static permittivity is for a cell that keeps its shape, so it leaves out any part from a piezoelectric strain.", "The remaining notes are on the crystal's structure and ground state.", "r²SCAN binds monovalent Cu in oxides too weakly against divalent Cu and the metal, by about 0.1 eV for each Cu atom in our test against measurement. So it makes Cu₂O unstable against CuO and Cu, though the real one is stable.", "r²SCAN+U can choose the wrong magnetic order, or give one to a crystal that really has none."], "caution": "Some of these results are doubtful; see the notes after them.", "values": {"static_permittivity": 17.8, "electronic_permittivity": 6.41, "ionic_permittivity": 11.4, "refractive_index": 2.53, "principal_refractive_indices": [2.272, 2.591, 2.715], "birefringence": 0.444, "reflectance_below_the_gap": 0.188, "electronic_polarisability_Å3_per_formula_unit": 25.8, "static_permittivity_tensor": [[15.3, 0, 0], [0, 18.1, 0], [0, 0, 20.0]], "electronic_permittivity_tensor": [[5.16, 0, 0], [0, 6.71, 0], [0, 0, 7.37]], "born_charges_e": [{"site": "Sr", "mean": 2.56, "tensor": [[2.78, -0.05, -0.06], [-0.23, 2.47, 0.01], [-0.27, 0.12, 2.43]]}, {"site": "Y", "mean": 3.9, "tensor": [[3.96, 0.02, 0], [-0.02, 3.86, 0], [0, 0, 3.87]]}, {"site": "Cu", "mean": 1.93, "tensor": [[1.14, 0.01, 0.02], [0.08, 2.33, -0.01], [-0.01, 0.01, 2.33]]}, {"site": "Mn", "mean": 2.87, "tensor": [[3.69, 0, 0], [0, 1.7, -0.3], [0, -0.56, 3.22]]}, {"site": "O1", "mean": -2.08, "tensor": [[-1.32, 0, 0], [0, -1.7, 0.25], [0, -0.37, -3.22]]}, {"site": "O2", "mean": -2.27, "tensor": [[-1.84, -0.01, 0], [-0.01, -2.52, -0.49], [0.01, -0.47, -2.46]]}, {"site": "O3", "mean": -2.22, "tensor": [[-1.78, 0, -0.01], [-0.02, -2.42, 0.45], [0.01, 0.46, -2.47]]}, {"site": "O4", "mean": -2.33, "tensor": [[-3.45, 0.56, -0.39], [0.61, -1.79, 0.07], [-0.27, 0.07, -1.76]]}], "infrared_active_frequencies_cm-1": [76, 77, 86, 88, 106, 110, 119, 122, 123, 124, 128, 135, 135, 144, 149, 153, 175, 178, 178, 187, 191, 192, 196, 206, 217, 224, 225, 232, 252, 258, 294, 297, 309, 318, 318, 326, 337, 340, 348, 348, 355, 363, 377, 413, 426, 433, 443, 476, 480, 515, 543, 605, 629, 632, 634, 638, 639], "permittivity_that_each_adds": [0.01, 0.04, 0.02, 0.16, 0.9, 1.15, 0.17, 0.04, 0.01, 0.09, 0.02, 0.19, 0.0, 0.0, 0.26, 0.03, 0.0, 0.87, 0.84, 0.11, 0.06, 0.11, 0.34, 0.01, 1.58, 0.0, 0.06, 0.14, 0.24, 0.45, 0.0, 0.05, 0.0, 0.0, 0.0, 0.0, 0.0, 0.88, 0.57, 0.58, 0.14, 0.13, 0.0, 0.34, 0.0, 0.0, 0.0, 0.0, 0.0, 0.02, 0.03, 0.01, 0.0, 0.17, 0.23, 0.25, 0.06], "other_optical_frequencies_cm-1": [75, 120, 129, 142, 147, 173, 175, 184, 215, 235, 308, 337, 376, 413, 518, 563, 629, 650], "highest_polar_longitudinal_frequency_cm-1": 700}, "structure": {"cell": {"a": 23.21, "b": 5.384, "c": 5.386}, "sites": [["Sr", "8c", 0.149, 0.0064, 0], ["Y", "4a", 0, 0, 0.0029], ["Cu", "8c", 0.0707, 0.5006, 0.0025], ["Mn", "4b", 0.25, 0.5666, 0.0451], ["O", "4b", 0.25, 0.5924, 0.3992], ["O", "8c", 0.0625, 0.2481, 0.7546], ["O", "8c", 0.0624, 0.7487, 0.7513], ["O", "8c", 0.1722, 0.0058, 0.4973]], "relaxed_in": "r²SCAN+U (U = 1.7 eV on Mn)", "starting_structure": "a calculated one from the Materials Project"}, "ground_state": {"method": "r²SCAN+U", "program": "dft", "energy_above_hull_meV_per_atom": 63, "magnetic_order": "ferrimagnetic"}, "notes_on_the_results": {"notes": ["Perturbation theory here doesn't take r²SCAN with spin, so the electronic permittivity is PBEsol+U's, on the same structure. HSE06 gave no electronic permittivity. In HSE06 the crystal doesn't keep its magnetic order. So PBEsol stood in for HSE06, with a U of 7 eV on Cu and 3.9 eV on Mn. In our tests PBEsol+U's value was 8 to 34% above HSE06's in seven magnets, and 81% in one with a narrow gap, so it doesn't compare well with another crystal's in HSE06.", "Of the 11.4 that the ions add to the mean permittivity, 1.58 comes from the vibration at 217 cm⁻¹ (kinetic energy 51% O and 27% Sr) and 1.15 from that at 110 cm⁻¹ (43% Sr, 27% O and 26% Mn). The lowest vibration that adds 0.1 or more is at 88 cm⁻¹ (42% O, 21% Y and 20% Mn), and adds 0.16. The polar vibrations' mean frequency, weighted by what each adds and taken over inverse squares, is 172 cm⁻¹.", "The lowest optical vibration's kinetic energy is 83% Sr and 12% Cu, and the highest one's 97% O.", "With so narrow a gap the electronic permittivity can be far off.", "Whether it has a gap depends on its magnetic state, since it is a metal in at least one other that was tried.", "For comparison, the crystal was relaxed again and calculated wholly in PBEsol, with a U of 7 eV on Cu and 3.9 eV on Mn. Its volume there is 0.7% smaller. Its gap on the k-mesh is then 0.75 eV. That gives a mean electronic permittivity of 6.37 and a static one of 19.8, with the lowest vibration at 51 cm⁻¹. That relaxation, and any run in PBEsol with phonons or Berry phases, count in this record's times, but not in its values.", "The remaining notes are on the crystal's structure and ground state.", "The crystal has moments on Cu, which has no U, and in our tests on such compounds the gap in r²SCAN+U was typically a third of HSE06's."]}, "run_times": {"this_property": ["r²SCAN+U finite-difference Γ-point phonons with their ground state (26 atoms, 135 k-points, spin-polarised): 34 min on 16 vCPUs (AMD EPYC).", "r²SCAN+U single point with Berry-phase polarisation, 83 runs (26 atoms, 7×7×7 k-mesh, spin-polarised): 65 s to 7.7 min each on 16 vCPUs, summing to 4.0 h.", "HSE06 single point (26 atoms, 25 k-points, spin-polarised): 10 min on 16 vCPUs (AMD EPYC).", "PBEsol+U single point, 2 runs (26 atoms, 25 k-points, spin-polarised): 20 to 22 s each on 4 vCPUs (AMD EPYC).", "PBEsol+U single point, 3 runs (26 atoms, spin-polarised): from 26 s to 84 s (both of those: 135 k-points) on 16 vCPUs, summing to 2.6 min.", "PBEsol+U search for the lowest filling of the orbitals (26 atoms, 9 k-points, spin-polarised, light settings): 14 s on 4 vCPUs (AMD EPYC).", "PBEsol+U single point with band energies, 4 runs (26 atoms, 135 k-points, spin-polarised): from 35 s (bands at 30 k-points) to 81 s (bands at 35 k-points) on 16 vCPUs, summing to 4.2 min.", "PBEsol+U DFPT permittivity and Born charges with their ground state (26 atoms, 135 k-points, further k-points of its own for the field's response, spin-polarised): 8.3 min on 16 vCPUs (Intel Xeon).", "PBEsol+U relaxation (26 atoms, 60 k-points, spin-polarised, 6 steps): 73 s on 16 vCPUs (Intel Xeon).", "PBEsol+U DFPT Γ-point phonons, permittivity and Born charges with their ground state (26 atoms, 135 k-points, further k-points of its own for the field's response, spin-polarised): 31 min on 16 vCPUs (Intel Xeon).", "Together these used 89 vCPU-hours."]}}